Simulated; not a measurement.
{"formula": "FeAl2O4", "space_group": "I4_1/amd", "property": "shifts of the vibrations at Γ with pressure", "method": {"name": "harmonic modes at Γ, from force constants by displacements in r²SCAN+U, in cells with 2% less and more volume, with the shape and atoms relaxed, in the same magnetic order", "program": "The DFT code, with our own scripts for the modes and their slopes", "known_error": "We haven't tested a magnet's slopes against measurement, but in 14 insulators without moments, half of 62 measured slopes, all under 10 cm⁻¹ per GPa, were met within 0.4."}, "notes": ["A Grüneisen parameter is −d ln ν/d ln V, and a slope is that times the frequency over the bulk modulus, both at zero pressure and 0 K.", "Polar modes are taken at their transverse frequencies.", "In our tests, two codes' Grüneisen parameters differed by up to 0.15 for lines above 170 cm⁻¹, and mostly by up to 0.4 for those from 90 to 150, and none under 90 was compared.", "The remaining notes are on the crystal's structure and ground state.", "In our tests on oxides, the gap in r²SCAN with a U missed measured ones by 0.5 eV on average, and was about as often too wide as too narrow.", "r²SCAN+U can choose the wrong magnetic order, or give one to a crystal that really has none.", "With a U, an order of the d orbitals can distort a crystal far more than it really does."], "caution": "The crystal's structure or ground state is in some doubt; see the notes after the results.", "values": {"highest_mode_slope_cm-1_per_GPa": 4.5, "highest_mode_gruneisen_parameter": 1.18, "least_gruneisen_parameter_of_modes_from_50_cm-1": 0.03, "modes": [{"frequency_cm-1": 176, "symmetry": "Eg", "allowed_in": "Raman", "gruneisen_parameter": 1.03, "slope_cm-1_per_GPa": 0.9, "kinetic_energy_and_motion": "Fe 96%"}, {"frequency_cm-1": 180, "symmetry": "Eu", "allowed_in": "infrared", "gruneisen_parameter": 1.14, "slope_cm-1_per_GPa": 1.0, "kinetic_energy_and_motion": "Fe 58%, O 25%, Al 17%"}, {"frequency_cm-1": 216, "symmetry": "B1g", "allowed_in": "Raman", "gruneisen_parameter": 0.94, "slope_cm-1_per_GPa": 1.0, "kinetic_energy_and_motion": "Fe 88%"}, {"frequency_cm-1": 252, "symmetry": "A2u", "allowed_in": "infrared", "gruneisen_parameter": 0.74, "slope_cm-1_per_GPa": 0.9, "kinetic_energy_and_motion": "Fe 54%, Al 25%, O 22%"}, {"frequency_cm-1": 255, "symmetry": "Eu", "allowed_in": "infrared", "gruneisen_parameter": 0.03, "slope_cm-1_per_GPa": 0.0, "kinetic_energy_and_motion": "Al 78%, O 22%"}, {"frequency_cm-1": 260, "symmetry": "B1u", "allowed_in": "neither Raman nor infrared", "gruneisen_parameter": 0.19, "slope_cm-1_per_GPa": 0.2, "kinetic_energy_and_motion": "Al 79%, O 21%"}, {"frequency_cm-1": 335, "symmetry": "Eg", "allowed_in": "Raman", "gruneisen_parameter": 1.8, "slope_cm-1_per_GPa": 2.9, "kinetic_energy_and_motion": "O 100%"}, {"frequency_cm-1": 341, "symmetry": "A2g", "allowed_in": "neither Raman nor infrared", "gruneisen_parameter": 1.64, "slope_cm-1_per_GPa": 2.7, "kinetic_energy_and_motion": "O 100%"}, {"frequency_cm-1": 386, "symmetry": "A1u", "allowed_in": "neither Raman nor infrared", "gruneisen_parameter": 1.3, "slope_cm-1_per_GPa": 2.4, "kinetic_energy_and_motion": "Al 99%"}, {"frequency_cm-1": 388, "symmetry": "B2u", "allowed_in": "neither Raman nor infrared", "gruneisen_parameter": 1.63, "slope_cm-1_per_GPa": 3.1, "kinetic_energy_and_motion": "Al 100%"}, {"frequency_cm-1": 405, "symmetry": "A1g", "allowed_in": "Raman", "gruneisen_parameter": 1.34, "slope_cm-1_per_GPa": 2.6, "kinetic_energy_and_motion": "O 100%"}, {"frequency_cm-1": 412, "symmetry": "B2g", "allowed_in": "Raman", "gruneisen_parameter": 1.33, "slope_cm-1_per_GPa": 2.7, "kinetic_energy_and_motion": "O 100%"}, {"frequency_cm-1": 435, "symmetry": "Eu", "allowed_in": "infrared", "gruneisen_parameter": 2.1, "slope_cm-1_per_GPa": 4.4, "kinetic_energy_and_motion": "O 72%, Al 28%; stretches Al–O"}, {"frequency_cm-1": 463, "symmetry": "Eu", "allowed_in": "infrared", "gruneisen_parameter": 2.06, "slope_cm-1_per_GPa": 4.6, "kinetic_energy_and_motion": "Al 58%, O 40%; stretches Al–O"}, {"frequency_cm-1": 465, "symmetry": "B1u", "allowed_in": "neither Raman nor infrared", "gruneisen_parameter": 1.96, "slope_cm-1_per_GPa": 4.4, "kinetic_energy_and_motion": "O 79%, Al 21%; stretches Al–O"}, {"frequency_cm-1": 468, "symmetry": "A2u", "allowed_in": "infrared", "gruneisen_parameter": 2.2, "slope_cm-1_per_GPa": 5.0, "kinetic_energy_and_motion": "Al 54%, O 43%; stretches Al–O"}, {"frequency_cm-1": 469, "symmetry": "Eg", "allowed_in": "Raman", "gruneisen_parameter": 1.79, "slope_cm-1_per_GPa": 4.1, "kinetic_energy_and_motion": "O 97%"}, {"frequency_cm-1": 522, "symmetry": "B1g", "allowed_in": "Raman", "gruneisen_parameter": 1.6, "slope_cm-1_per_GPa": 4.1, "kinetic_energy_and_motion": "O 91%"}, {"frequency_cm-1": 553, "symmetry": "A2u", "allowed_in": "infrared", "gruneisen_parameter": 0.93, "slope_cm-1_per_GPa": 2.5, "kinetic_energy_and_motion": "Al 54%, O 35%"}, {"frequency_cm-1": 554, "symmetry": "Eu", "allowed_in": "infrared", "gruneisen_parameter": 0.94, "slope_cm-1_per_GPa": 2.5, "kinetic_energy_and_motion": "Al 57%, O 35%"}, {"frequency_cm-1": 584, "symmetry": "B2u", "allowed_in": "neither Raman nor infrared", "gruneisen_parameter": 0.98, "slope_cm-1_per_GPa": 2.8, "kinetic_energy_and_motion": "O 99%"}, {"frequency_cm-1": 584, "symmetry": "A1u", "allowed_in": "neither Raman nor infrared", "gruneisen_parameter": 1.12, "slope_cm-1_per_GPa": 3.2, "kinetic_energy_and_motion": "O 99%; stretches Al–O"}, {"frequency_cm-1": 617, "symmetry": "Eu", "allowed_in": "infrared", "gruneisen_parameter": 1.6, "slope_cm-1_per_GPa": 4.8, "kinetic_energy_and_motion": "O 69%, Al 31%; stretches Al–O"}, {"frequency_cm-1": 650, "symmetry": "B1g", "allowed_in": "Raman", "gruneisen_parameter": 1.24, "slope_cm-1_per_GPa": 3.9, "kinetic_energy_and_motion": "O 97%"}, {"frequency_cm-1": 651, "symmetry": "B2u", "allowed_in": "neither Raman nor infrared", "gruneisen_parameter": 1.16, "slope_cm-1_per_GPa": 3.7, "kinetic_energy_and_motion": "Al 99%; stretches Al–O"}, {"frequency_cm-1": 651, "symmetry": "Eg", "allowed_in": "Raman", "gruneisen_parameter": 1.21, "slope_cm-1_per_GPa": 3.8, "kinetic_energy_and_motion": "O 99%"}, {"frequency_cm-1": 652, "symmetry": "A2u", "allowed_in": "infrared", "gruneisen_parameter": 1.52, "slope_cm-1_per_GPa": 4.8, "kinetic_energy_and_motion": "O 63%, Al 36%; stretches Al–O"}, {"frequency_cm-1": 771, "symmetry": "B2u", "allowed_in": "neither Raman nor infrared", "gruneisen_parameter": 1.16, "slope_cm-1_per_GPa": 4.3, "kinetic_energy_and_motion": "O 100%; stretches Fe–O"}, {"frequency_cm-1": 784, "symmetry": "A1g", "allowed_in": "Raman", "gruneisen_parameter": 1.18, "slope_cm-1_per_GPa": 4.5, "kinetic_energy_and_motion": "O 100%; stretches Fe–O and Al–O"}], "bulk_modulus_GPa": 206, "percent_change_of_axes_for_1_percent_of_volume": {"a": 0.36, "c": 0.29}}, "measured": ["Measured on FeAl2O4 (hercynite spinel): bulk modulus 210.3 GPa (adiabatic).", "Measured on FeAl2O4 (spinel, Fd-3m): bulk modulus 210.3 GPa (298 K, adiabatic, ultrasonic pulse)."], "structure": {"origin_choice": 2, "cell": {"a": 5.716, "c": 8.294}, "sites": [["Fe", "4a", 0, 0.75, 0.125], ["Al", "8d", 0, 0, 0.5], ["O", "16h", 0, 0.0284, 0.2682]], "relaxed_in": "r²SCAN+U (U = 2.5 eV on Fe)", "starting_structure": "a calculated one from the Materials Project"}, "ground_state": {"method": "r²SCAN+U", "program": "dft", "energy_above_hull_meV_per_atom": 0, "magnetic_order": "antiferromagnetic"}, "notes_on_the_results": {"notes": ["A separate calculation of its harmonic spectrum, by frozen waves, found no imaginary mode at its own wavevectors.", "The remaining notes are on the crystal's structure and ground state.", "The crystal's relaxation began in space group Fd-3m with 14 atoms in the primitive cell, and didn't keep that symmetry.", "The lowest calculated mixture of competing phases rests on the fitted energy of Fe, with which that metal's compounds are usually off by 0.1 eV for each of its atoms, and seldom by over 0.3. Alloys and other metal-rich compounds of Fe are left out in r²SCAN+U, and one of them might lower the mixture."]}, "run_times": {"this_property": ["r²SCAN+U relaxation in a fixed cell, 5 runs (14 atoms, 7×7×7 k-mesh, spin-polarised): from 11 s (1 step) to 21 s (3 steps) on 16 vCPUs (AMD EPYC), summing to 79 s.", "r²SCAN+U finite-difference Γ-point phonons with their ground state, 3 runs (14 atoms, 5×5×5 k-mesh, spin-polarised): 2.2 to 3.0 min each on 16 vCPUs (AMD EPYC), summing to 7.9 min.", "Together these used 2.4 vCPU-hours."]}}